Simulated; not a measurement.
{"formula": "C20H20CdN2O8", "space_group": "P-1", "property": "orbital make-up of the electronic states", "method": {"name": "r²SCAN+rVV10, with Löwdin's projections of the states", "program": "our DFT code", "known_error": "In our tests on 61 crystals, our DFT code and VASP agreed within 0.05 eV on a centre and 1 point on a share nine times in ten, but another choice of orbitals often changes a share by 10 to 60% of itself, and typically moves a centre by 0.1 eV, or by 0.3 for an early metal's d and 0.7 for a metal's p."}, "notes": ["Our DFT code projects the states on free atoms' orbitals, made orthogonal by Löwdin's method, and our own script averages over energy, so counts and shares are approximate.", "A shell's centre is the mean energy of the middle 80% of its filled states, over all its element's atoms, and its marks are the means around their 10% and 90% points. Its count includes its share of the bonds, so a formally empty shell has one too.", "What a shell has below the lowest energy that is counted, as in the 2s bands of N, O and F, is left out, so its count can be short.", "In our tests against measurement (in arXiv:1505.05245 and arXiv:2007.11150), r²SCAN put the d states of Zn and Cd 1.6 to 3.2 eV too high.", "Energies are from the valence-band top, and states are counted down to −12 eV, or −17 for Cd 4d. A shell may have gaps between its marks, so its centre is a mean and needn't be a level. Weight in a distant band can pull a mark far out, and the centre too.", "The shares of the highest filled and the lowest empty state are means over any states that are degenerate with them. Those within 0.3 eV can differ, since a flatter band nearby can outweigh that state.", "The rest of the states lies in shells that aren't named, such as most elements' outer s, or in no orbital, as between the atoms. Most metals' empty p shells aren't projected on, so their neighbours' counts and shares take in part of that weight.", "The remaining notes are on the crystal's structure and ground state.", "The gap in r²SCAN+rVV10 is typically 20 to 30% too narrow, by our tests."], "values": {"filled_shells": {"N 2p": {"electrons_per_atom": 3.4, "centre_eV": -4.79, "lower_mark_eV": -9.3, "upper_mark_eV": -1.8}, "H 1s": {"electrons_per_atom": 0.6, "centre_eV": -6.46, "lower_mark_eV": -9.6, "upper_mark_eV": -3.5}, "Cd 4d": {"electrons_per_atom": 10.0, "centre_eV": -6.74, "lower_mark_eV": -7.7, "upper_mark_eV": -4.9}, "C 2p": {"electrons_per_atom": 2.6, "centre_eV": -5.56, "lower_mark_eV": -9.5, "upper_mark_eV": -1.9}, "O 2p": {"electrons_per_atom": 4.7, "centre_eV": -4.11, "lower_mark_eV": -8.2, "upper_mark_eV": -1.2}}, "shares_within_0.3_eV_of_the_valence_band_top_percent": {"C 2p": 57, "O 2p": 39, "H 1s": 2, "the rest": 2}, "shares_within_0.3_eV_of_the_conduction_band_bottom_percent": {"C 2p": 70, "N 2p": 26, "the rest": 3}, "shares_of_the_highest_filled_state_percent": {"C 2p": 57, "O 2p": 39, "H 1s": 2, "the rest": 2}, "shares_of_the_lowest_empty_state_percent": {"C 2p": 70, "N 2p": 26, "the rest": 3}}, "structure": {"cell": {"a": 5.702, "b": 8.022, "c": 10.89, "alpha": 105.05, "beta": 97.14, "gamma": 99.75}, "sites": [["N", "2i", 0.0028, 0.1993, 0.1983], ["H", "2i", 0.1316, 0.7714, 0.3889], ["H", "2i", 0.1294, 0.9894, 0.595], ["H", "2i", 0.2377, 0.5568, 0.2591], ["H", "2i", 0.264, 0.2579, 0.9419], ["H", "2i", 0.3082, 0.7284, 0.8701], ["H", "2i", 0.3203, 0.5154, 0.6666], ["H", "2i", 0.3143, 0.146, 0.2838], ["H", "2i", 0.3287, 0.3523, 0.4967], ["H", "2i", 0.389, 0.54, 0.1252], ["H", "2i", 0.4719, 0.1478, 0.9332], ["Cd", "1a", 0, 0, 0], ["C", "2i", 0.0013, 0.4377, 0.437], ["C", "2i", 0.1411, 0.7137, 0.1351], ["C", "2i", 0.1704, 0.7075, 0.7864], ["C", "2i", 0.1771, 0.5884, 0.6701], ["C", "2i", 0.1772, 0.2242, 0.2997], ["C", "2i", 0.1833, 0.3409, 0.4191], ["C", "2i", 0.2947, 0.8694, 0.4369], ["C", "2i", 0.2917, 0.9928, 0.5527], ["C", "2i", 0.3254, 0.6315, 0.2006], ["C", "2i", 0.4943, 0.1244, 0.6162], ["O", "2i", 0.0745, 0.3637, 0.8873], ["O", "2i", 0.2274, 0.8539, 0.1075], ["O", "2i", 0.3502, 0.1838, 0.9848], ["O", "2i", 0.4652, 0.2434, 0.7254]], "relaxed_in": "r²SCAN+rVV10", "starting_structure": "a measured one from the Crystallography Open Database"}, "ground_state": {"method": "r²SCAN+rVV10", "program": "our DFT code", "energy_above_hull_meV_per_atom": 189, "magnetic_order": "none"}, "notes_on_the_results": {"notes": ["The remaining notes are on the crystal's structure and ground state.", "Its volume ends 5% smaller than in the measured structure from which it began. The calculation leaves out thermal and zero-point expansion."]}, "run_times": {"this_property": ["Our DFT code, r²SCAN+rVV10 single point with density of states (51 atoms, 60 k-points, 480-point k-mesh for the density of states): 2.0 min on 16 vCPUs (AMD EPYC)."]}}